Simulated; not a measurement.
{"material": "amorphous SiO₂/largely crystalline HfO₂ with an oxide layer of 50% Ga and 50% Tc", "family": "dipole layers between amorphous silica and largely crystalline hafnia", "design": {"dopant": "Ga", "codopant": "Tc", "share": 50}, "added_cations_1e14_per_cm2": {"Ga": 3.63, "Tc": 3.63}, "method": "Learned potentials made this structure. NEP89 quenched the two films, and PET-MAD relaxed them, and then, with every mass set to 25 u, melted the middle of the stack at 5000 K, held it at 3200 K for 4.5 ps, cooled it to 1400 K in 9 ps and then to 100 K, and relaxed it. r²SCAN at 500 eV (PAW, Γ point, dipole correction) then relaxed it for up to 12 steps, towards 0.12 eV/Å. Atoms tagged 0 stayed where the potentials put them, and those tagged 2 moved as one body. The undoped stacks' and crystalline oxides' values were calculated beforehand in the DFT code, with the same PAW files. A threshold shift is the vacuum step of a blank, which is the same stack with a layer of HfO₂, less this stack's. In trials with Tc alone, no chain of bonds joined the silica to the hafnia in 8 of 11 cells. The shift of such a cell is that of two separate faces with the oxide between them, and not of a bonded gate stack.", "check_against_measurements": "This method missed its check: for six elements, differences between mean shifts were 0.32 V off, where 0.25 was allowed and predicting no change gives 0.44. That supports a large change's direction, and not its size. The other quantities are unchecked. No measured shift was compared for Ga. No measured shift was compared for Tc.", "limits": "There is no silicon channel, gate metal or fixed charge, and the layer was put at the interface by hand. The potentials have no explicit long-range electrostatics. PET-MAD's energies favour large dipoles more than r²SCAN's do, so it probably exaggerates differences between layers. The slab's free faces can set its gap. The melt's height is fixed by an assumed volume for each oxide, which the added thickness mostly repeats.", "note": "This is one small glass. Its step scatters from glass to glass by 0.6 to 1.2 V, depending on the layer, so only the mean of many is a prediction. A state's shares are as the DFT code divides it among the atoms, and another division would give other shares.", "zero_of_the_shifts": "The blank only adds HfO₂ to HfO₂, which should shift nothing, yet its vacuum step lies 0.26 ± 0.05 V from that of the stack with no layer, for an unknown cause. So the zero of these shifts is unsure by about that much, and those from the blank were mostly more negative than the measured ones. This layer's mean shift is negative from the blank and positive from the stack with no layer, so the calculation doesn't show which way it moves a threshold.", "threshold_shift_of_all_cells_V": {"mean": -0.066, "standard_error": 0.079, "cells": 108, "mean_from_the_stack_with_no_layer": 0.228}, "r2SCAN": {"vacuum_step_hafnia_less_silica_eV": -1.611, "slab_gap_eV": 1.018, "highest_filled_state_shares": {"O": 0.93, "Si": 0.0, "Hf": 0.07, "Tc": 0.0, "Ga": 0.0}, "lowest_empty_state_shares": {"O": 0.48, "Si": 0.0, "Hf": 0.03, "Tc": 0.5, "Ga": 0.0}, "threshold_shift_V": 0.863, "largest_force_left_eV_per_angstrom": 0.076, "dopants": {"Ga": {"effective_coordination_number": 3.74, "oxygen_bond_angstrom": 1.838, "share_of_its_oxygens_on_Si": 0.27, "share_of_its_oxygens_on_Hf": 0.45}, "Tc": {"effective_coordination_number": 3.93, "oxygen_bond_angstrom": 1.724, "share_of_its_oxygens_on_Si": 0.0, "share_of_its_oxygens_on_Hf": 0.5}}, "Si_O_Si_bridges": 45, "oxygens_on_one_Si": 6, "O_O_bonds": 0}, "structure_from_the_learned_potentials": {"cell_angstrom": [10.5, 10.5, 30.0], "elements": "O Si Si O Si Si O O O O O O O O Si Si O Si O O Si O Si O O O O O O O O O Si Si Si Si O Si O O O O O O O O O Si Si Si O O Si O Si Si Si O O Si O Si O O O O O O O O Si O O O O Hf O Hf Hf O O Hf O O Hf O O O O O O O O O Hf O O O O Hf Hf O Hf Hf Hf O O Hf O Hf O O Hf Hf Hf O Hf O Hf Hf O Hf O O O O O O O O O O O O Hf O O Hf O O Hf Hf O O O O O O O O Tc O Ga Ga O O Ga O O O O O Ga O O Tc Tc O O Tc O O", "tags": "0011110101001001111010101000011110000011100111111000010001011110000010012121122121112112222211121212122112222122222112121111111221211112222112121111111111111111111111111111", "positions_angstrom": [[3.792, 8.636, 7.478], [7.759, 6.128, 5.745], [9.884, 1.259, 9.318], [5.099, 1.518, 12.571], [0.076, 8.712, 8.787], [2.206, 9.417, 10.729], [2.529, 9.743, 5.549], [4.053, 5.242, 9.688], [0.84, 8.974, 7.352], [9.634, 7.385, 8.785], [9.82, 1.981, 7.88], [0.315, 0.647, 5.86], [1.1, 8.482, 10.027], [5.934, 2.507, 5.454], [5.158, 8.145, 8.219], [6.015, 0.45, 11.791], [7.75, 3.424, 11.686], [3.236, 0.972, 8.881], [5.587, 9.418, 12.105], [5.305, 6.587, 7.837], [1.782, 1.737, 11.143], [7.894, 6.068, 7.356], [4.982, 5.422, 11.019], [7.062, 10.428, 5.409], [6.549, 3.093, 9.38], [6.581, 5.103, 5.297], [7.075, 1.338, 7.607], [5.059, 8.904, 5.171], [7.426, 7.683, 5.336], [5.164, 8.291, 9.803], [3.145, 8.514, 11.652], [6.059, 0.651, 10.171], [7.452, 4.133, 10.233], [0.003, 4.905, 5.884], [1.467, 10.311, 6.634], [2.9, 5.617, 5.678], [6.392, 8.9, 7.477], [5.436, 4.038, 5.762], [4.586, 4.241, 12.018], [2.516, 10.039, 16.382], [8.694, 1.56, 10.354], [0.161, 3.307, 5.73], [8.515, 2.015, 5.558], [6.517, 5.404, 10.529], [3.5, 2.803, 14.507], [9.862, 10.143, 9.107], [3.04, 2.002, 10.125], [8.446, 1.938, 11.928], [6.096, 1.622, 8.868], [7.073, 1.446, 5.988], [10.377, 5.223, 7.483], [4.625, 1.343, 8.186], [3.629, 8.592, 5.842], [8.75, 4.805, 9.502], [6.535, 8.962, 5.838], [9.963, 1.967, 6.26], [4.356, 5.309, 8.102], [1.852, 2.639, 12.438], [9.2, 5.596, 5.163], [1.972, 3.093, 14.002], [3.185, 10.028, 9.597], [4.721, 8.285, 11.364], [6.972, 3.859, 14.333], [1.372, 5.433, 5.21], [4.016, 4.548, 5.091], [2.956, 5.472, 7.303], [5.168, 4.098, 7.377], [2.117, 0.875, 7.707], [0.579, 1.992, 10.108], [3.246, 7.139, 5.27], [9.157, 5.873, 8.336], [6.903, 8.192, 18.035], [4.339, 7.382, 24.909], [4.016, 1.069, 20.789], [0.842, 10.197, 24.864], [9.743, 0.821, 20.815], [10.13, 7.027, 14.791], [0.841, 3.577, 23.374], [4.342, 8.828, 23.387], [1.256, 3.826, 21.249], [6.093, 4.992, 22.893], [2.285, 5.604, 20.924], [7.862, 4.409, 21.3], [4.818, 6.625, 17.912], [4.34, 3.576, 23.376], [0.614, 7.946, 17.183], [2.403, 7.394, 14.983], [6.093, 10.242, 22.903], [0.84, 4.942, 24.849], [7.839, 10.196, 24.864], [7.843, 4.943, 24.849], [2.591, 4.991, 22.893], [6.465, 9.684, 19.994], [9.256, 7.041, 19.057], [6.118, 0.909, 20.9], [7.838, 2.138, 24.905], [1.715, 9.681, 18.996], [7.838, 7.383, 24.908], [6.822, 6.15, 19.694], [6.09, 6.238, 24.479], [7.988, 2.792, 18.104], [4.339, 2.136, 24.907], [0.841, 8.83, 23.39], [8.882, 6.236, 21.052], [5.107, 3.229, 13.542], [2.592, 2.462, 23.092], [9.591, 7.716, 23.098], [7.841, 8.83, 23.388], [9.59, 10.242, 22.908], [5.336, 7.827, 19.739], [6.09, 7.715, 23.096], [2.59, 10.243, 22.905], [9.59, 6.237, 24.479], [9.589, 0.995, 24.488], [2.59, 6.238, 24.479], [0.442, 6.489, 20.918], [7.832, 6.05, 17.945], [0.841, 2.139, 24.904], [2.661, 2.626, 20.335], [6.09, 0.991, 24.486], [4.18, 8.787, 21.204], [0.533, 8.081, 19.433], [2.238, 7.01, 19.26], [4.452, 6.17, 20.656], [0.856, 9.029, 21.265], [7.182, 0.652, 18.045], [4.759, 0.859, 16.828], [9.59, 2.463, 23.094], [4.345, 10.194, 24.861], [9.582, 4.449, 14.606], [4.342, 4.942, 24.85], [7.892, 7.82, 21.436], [7.94, 1.22, 21.494], [0.502, 9.549, 14.802], [2.61, 10.041, 20.748], [9.592, 4.991, 22.892], [6.089, 2.463, 23.093], [7.84, 3.578, 23.375], [2.591, 7.717, 23.097], [4.215, 3.622, 21.319], [5.948, 4.564, 20.701], [2.591, 0.993, 24.487], [1.271, 1.218, 20.896], [0.841, 7.383, 24.908], [8.627, 2.3, 16.298], [9.331, 1.931, 19.284], [4.226, 9.386, 18.594], [7.479, 0.732, 12.413], [8.929, 4.518, 18.299], [6.334, 2.708, 19.752], [0.803, 8.04, 15.453], [8.01, 6.115, 13.026], [9.711, 2.378, 14.878], [3.134, 5.873, 18.192], [8.874, 9.489, 16.944], [9.252, 9.687, 19.573], [3.037, 5.63, 14.845], [2.769, 1.589, 18.458], [3.177, 5.011, 16.614], [6.502, 4.41, 17.424], [2.747, 4.424, 19.296], [4.876, 5.293, 14.729], [5.119, 5.214, 16.571], [1.812, 4.714, 13.953], [4.9, 6.779, 11.894], [8.074, 5.228, 14.432], [3.451, 0.163, 17.629], [1.631, 0.165, 11.578], [0.989, 2.339, 15.02], [7.916, 9.633, 18.327], [7.689, 6.255, 15.828], [9.524, 2.073, 13.087]]}, "structure_after_r2SCAN": {"cell_angstrom": [10.5, 10.5, 30.0], "elements": "O Si Si O Si Si O O O O O O O O Si Si O Si O O Si O Si O O O O O O O O O Si Si Si Si O Si O O O O O O O O O Si Si Si O O Si O Si Si Si O O Si O Si O O O O O O O O Si O O O O Hf O Hf Hf O O Hf O O Hf O O O O O O O O O Hf O O O O Hf Hf O Hf Hf Hf O O Hf O Hf O O Hf Hf Hf O Hf O Hf Hf O Hf O O O O O O O O O O O O Hf O O Hf O O Hf Hf O O O O O O O O Tc O Ga Ga O O Ga O O O O O Ga O O Tc Tc O O Tc O O", "tags": "0011110101001001111010101000011110000011100111111000010001011110000010012121122121112112222211121212122112222122222112121111111221211112222112121111111111111111111111111111", "positions_angstrom": [[3.792, 8.636, 7.478], [7.759, 6.128, 5.745], [9.868, 1.243, 9.307], [4.956, 1.384, 12.487], [0.098, 8.701, 8.791], [2.226, 9.437, 10.732], [2.529, 9.743, 5.549], [4.035, 5.224, 9.68], [0.84, 8.974, 7.352], [9.646, 7.38, 8.797], [9.82, 1.981, 7.88], [0.315, 0.647, 5.86], [1.136, 8.486, 10.022], [5.934, 2.507, 5.454], [5.158, 8.145, 8.219], [5.986, 0.386, 11.755], [7.798, 3.426, 11.662], [3.233, 0.98, 8.873], [5.667, 9.33, 12.091], [5.305, 6.587, 7.837], [1.759, 1.761, 11.123], [7.894, 6.068, 7.356], [4.972, 5.382, 10.997], [7.062, 10.428, 5.409], [6.529, 3.068, 9.41], [6.581, 5.103, 5.297], [7.075, 1.338, 7.607], [5.059, 8.904, 5.171], [7.426, 7.683, 5.336], [5.15, 8.258, 9.806], [3.169, 8.553, 11.675], [6.064, 0.59, 10.141], [7.449, 4.131, 10.213], [0.003, 4.905, 5.884], [1.467, 10.311, 6.634], [2.9, 5.617, 5.678], [6.392, 8.9, 7.477], [5.436, 4.038, 5.762], [4.653, 4.156, 11.967], [2.533, 9.996, 16.17], [8.636, 1.496, 10.312], [0.161, 3.307, 5.73], [8.515, 2.015, 5.558], [6.505, 5.397, 10.5], [3.55, 2.887, 14.443], [9.886, 10.132, 9.111], [2.993, 2.031, 10.083], [8.444, 1.909, 11.874], [6.095, 1.6, 8.865], [7.073, 1.446, 5.988], [10.377, 5.223, 7.483], [4.625, 1.343, 8.186], [3.629, 8.592, 5.842], [8.748, 4.797, 9.493], [6.535, 8.962, 5.838], [9.963, 1.967, 6.26], [4.356, 5.309, 8.102], [1.862, 2.691, 12.393], [9.2, 5.596, 5.163], [2.044, 3.254, 13.906], [3.21, 10.046, 9.606], [4.724, 8.243, 11.366], [7.008, 3.675, 14.284], [1.372, 5.433, 5.21], [4.016, 4.548, 5.091], [2.956, 5.472, 7.303], [5.168, 4.098, 7.377], [2.117, 0.875, 7.707], [0.515, 2.003, 10.138], [3.246, 7.139, 5.27], [9.157, 5.873, 8.336], [7.065, 8.123, 17.779], [4.487, 7.374, 24.666], [4.166, 1.079, 20.528], [0.989, 10.188, 24.621], [9.962, 0.635, 20.568], [10.411, 7.007, 14.528], [0.989, 3.568, 23.131], [4.489, 8.82, 23.144], [1.417, 3.851, 21.002], [6.241, 4.983, 22.649], [2.452, 5.615, 20.701], [8.01, 4.402, 21.059], [4.908, 6.672, 17.72], [4.488, 3.567, 23.133], [0.711, 7.968, 16.945], [2.618, 7.524, 14.784], [6.24, 10.233, 22.659], [0.988, 4.934, 24.606], [7.986, 10.187, 24.62], [7.991, 4.935, 24.606], [2.739, 4.982, 22.65], [6.623, 9.658, 19.691], [9.45, 6.952, 18.864], [6.284, 0.846, 20.68], [7.986, 2.13, 24.662], [1.853, 9.689, 18.768], [7.986, 7.374, 24.664], [6.971, 6.17, 19.485], [6.237, 6.23, 24.236], [8.165, 2.72, 17.987], [4.486, 2.128, 24.664], [0.989, 8.822, 23.146], [9.065, 6.243, 20.857], [5.157, 3.085, 13.444], [2.739, 2.453, 22.848], [9.739, 7.707, 22.854], [7.988, 8.821, 23.144], [9.737, 10.234, 22.664], [5.474, 7.8, 19.476], [6.237, 7.707, 22.853], [2.738, 10.234, 22.661], [9.738, 6.228, 24.236], [9.737, 0.986, 24.245], [2.738, 6.229, 24.236], [0.635, 6.55, 20.756], [8.009, 5.995, 17.758], [0.988, 2.13, 24.66], [2.805, 2.641, 20.078], [6.238, 0.982, 24.242], [4.33, 8.794, 20.945], [0.676, 8.076, 19.189], [2.386, 7.036, 19.047], [4.604, 6.168, 20.434], [0.898, 9.143, 20.999], [7.235, 0.642, 17.74], [4.8, 0.831, 16.427], [9.737, 2.455, 22.85], [4.492, 10.186, 24.618], [9.566, 4.466, 14.158], [4.489, 4.933, 24.606], [8.06, 7.834, 21.19], [8.131, 1.078, 21.196], [0.585, 9.576, 14.539], [2.77, 10.063, 20.502], [9.739, 4.982, 22.648], [6.236, 2.454, 22.849], [7.987, 3.569, 23.131], [2.739, 7.708, 22.854], [4.362, 3.634, 21.068], [6.105, 4.558, 20.448], [2.738, 0.984, 24.243], [1.431, 1.237, 20.655], [0.988, 7.374, 24.665], [8.709, 2.307, 16.124], [9.521, 1.792, 19.046], [4.37, 9.435, 18.312], [7.399, 0.805, 12.43], [9.069, 4.454, 18.137], [6.522, 2.655, 19.554], [0.977, 8.098, 15.217], [7.764, 6.094, 12.874], [9.793, 2.381, 14.725], [3.217, 5.89, 17.944], [8.887, 9.473, 16.587], [9.365, 9.605, 19.199], [3.272, 5.761, 14.588], [2.917, 1.589, 18.196], [3.318, 5.087, 16.351], [6.59, 4.442, 17.319], [2.885, 4.44, 19.044], [5.104, 5.37, 14.559], [5.255, 5.255, 16.406], [1.992, 4.868, 13.743], [4.831, 6.724, 11.888], [8.006, 5.129, 14.201], [3.55, 0.164, 17.332], [1.638, 0.189, 11.562], [1.034, 2.601, 14.96], [8.0, 9.631, 18.006], [7.883, 6.152, 15.634], [9.592, 1.961, 12.97]]}, "run_times": ["melt and quench of 2 cells with the learned potential PET-MAD, 64 runs (172 atoms): 3,094 to 6,171 s each on 4 vCPUs (AMD EPYC, Intel Xeon).", "r²SCAN relaxation, 128 runs (172 atoms): 133 to 1,219 s each on 16 vCPUs (AMD EPYC, Intel Xeon).", "HSE06 single point, 4 runs (172 atoms): 680 to 1,584 s each on 16 vCPUs (AMD EPYC, Intel Xeon)."]}